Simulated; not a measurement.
{"formula": "CdS2O7", "space_group": "P2_1/c", "property": "spin–orbit splittings at the band edges", "method": {"name": "r²SCAN with spin–orbit coupling", "program": "dft", "known_error": "In our tests on 11 semiconductors with no atom heavier than tellurium, r²SCAN's split-off energies were typically 5% under the measured ones (in Carrier and Wei, arXiv:cond-mat/0403409), while its gaps are usually too narrow, and its spin splittings have had only one test against measurement (Sakano et al., arXiv:1205.3005)."}, "notes": ["The bands, and so the gap, were made self-consistent with spin–orbit coupling, with no atom moved.", "The crystal has an inversion, which with time reversal keeps every level twofold, so no band's spins are split.", "Coordinates of k are in the reciprocal axes of the conventional cell.", "The remaining notes are on the crystal's structure and ground state.", "The gap in r²SCAN is typically 20 to 30% too narrow, by our tests."], "structure": {"cell": {"a": 5.201, "b": 13.012, "c": 9.682, "beta": 121.1}, "sites": [["Cd", "4e", 0.1337, 0.1534, 0.3299], ["S", "4e", 0.2774, 0.6825, 0.5877], ["S", "4e", 0.3654, 0.0228, 0.6914], ["O", "4e", 0.0055, 0.6726, 0.432], ["O", "4e", 0.1824, 0.5129, 0.2547], ["O", "4e", 0.2367, 0.1099, 0.5832], ["O", "4e", 0.238, 0.7412, 0.7028], ["O", "4e", 0.3254, 0.5636, 0.6516], ["O", "4e", 0.4555, 0.209, 0.9158], ["O", "4e", 0.4718, 0.5583, 0.1313]], "relaxed_in": "r²SCAN", "starting_structure": "a calculated one from the Materials Project"}, "values": {"r²SCAN_gap_without_the_coupling_eV": 5.05, "r²SCAN_gap_with_the_coupling_eV": 5.05, "valence_top_at": "near k = (0.29, 0, −0.29)", "conduction_bottom_at": "Γ", "valence_spin_splitting_meV": 0, "valence_spin_splitting_coefficient_α_eV_Å": 0, "conduction_spin_splitting_meV": 0, "conduction_spin_splitting_coefficient_α_eV_Å": 0}, "ground_state": {"method": "r²SCAN", "program": "dft", "energy_above_hull_meV_per_atom": 0, "magnetic_order": "none"}, "notes_on_the_results": {"notes": ["Without the coupling, neither edge is a threefold level that lies clear of the other bands, so no split-off energy is given."]}, "run_times": {"this_property": ["r²SCAN+SOC single point with band energies (40 atoms, 24 k-points, with a search for the band edges over many further k-points): 33 s on 16 vCPUs (AMD EPYC)."]}}